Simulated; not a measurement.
{"film": "amorphous Ga–Zn oxide (Ga:Zn = 1:1)", "defect": "one added H", "method": "Plane-wave PAW DFT in VASP 6.6.1, with the potentials In_d, Ga_d_GW, Zn, O and H, at 450 eV, in a periodic amorphous cell of about 72 metal atoms, made self-consistent at the one k-point (¼, ¼, ¼). Each run begins with a rough one in PBEsol, which in a charged cell gives a BRMIX warning, as it starts from neutral atoms. Every run is a single point at a structure that r²SCAN relaxed in our DFT code, in a cell that a learned potential had quenched. A defect's structure is a minimum from a search about one site. It needn't be the lowest there, nor its charge the stable one. The cell has one defect for about 100 O, and a uniform background cancels any charge. Its O are matched to the perfect film's by the least movement, which also names any vacant site, and a distance from the defect is from the nearest of that site and its H. The O K edge is the absorption of X-rays by one O's 1s electron, in the dipole approximation, as the mean of three polarisations. The cell is made self-consistent, without spin, with a whole 1s electron or half of one taken from that O and from the cell, in the meta-GGA r²SCAN or LAK. With that density held, the empty levels are found at four special k-points. A line's energy is its level, plus the cost in total energy of the whole hole in the same functional, plus one constant for each method, which puts crystalline ZnO's highest peak at 537.6 eV, the median of seven published spectra, which span 1.1 eV. Lines are Gaussians, 1 eV wide at half height, and there are no vibrations or excitations of a second electron. Everything is for 528 to 548 eV. The edge is where the cross-section first reaches 0.25 Mb, the mean energy is weighted by it, and a peak is a maximum that stands out by 3% of the highest. An initial-state shift is the depth of r²SCAN's 1s level with no hole, less the mean in the perfect cell. For that, the levels of the half of the atoms that lie furthest from the defect are aligned with the perfect cell's. The O is the hydroxyl's, or at a vacancy the one within 4 Å whose level the vacancy changes most, up or down. It's compared with the O at the same site of the perfect film. A film's spectrum would be the mean over all its O. The initial-state shifts aren't corrected for the charged defect's periodic images or background. In, Ga and Zn count as bonded to O within 2.65, 2.35 and 2.5 Å, and to H within 2.45, 2.2 and 2.25, and H to O within 1.3.", "film's_making": "The film is modelled by 8 cubic, periodic and stoichiometric cells of 162 atoms, with no surface and no hydrogen of their own. A learned potential cooled each from a melt, at 10 K/ps from 1,900 to 700 K, at no pressure. r²SCAN relaxed the cells to zero pressure, though a cube keeps a shear stress of about 1 GPa, and aged them: it put a vacancy (neutral, and +2) or a proton at each O, or a hydride beside each metal atom, relaxed, undid that and relaxed again, and kept any form that was over 0.04 eV lower with no O–O or metal–metal bond. A wider search can still find lower ones. A sputtered or ALD film isn't made so, and its structure may differ.", "known_errors": "At three sites in r²SCAN with a whole hole, a 3×3×3 mesh in place of the four k-points changed the cross-section by 1% on average, and moved the edge and peaks by at most 0.1 eV, though a faint peak can come or go. No larger cell was tried, and no second code has repeated a spectrum.", "lab_check": "Six measured peaks of crystalline β-Ga₂O₃, In₂O₃ and Mg(OH)₂ were compared with our nearest ones. On the scale that we had fixed beforehand, from the highest peaks of ZnO and MgO, r²SCAN's with a whole hole were 1.0 eV off on average, or 30% of the peaks' spacing, which misses our bar of 15%. That matched different peaks of MgO, so after seeing the spectra we set the scale here on ZnO alone. On it the miss is 0.5 eV (15%) with a whole hole in either functional, which is no fresh test. Half a hole does as well on the oxides, but gives no separate first peak in the hydroxide. The heights weren't checked, and we found no measured spectrum of a film like these or of a defect.", "series": "O K edges: added H atoms in amorphous Ga–Zn oxide (Ga:Zn = 1:1)", "cell": {"name": "cell 4, site 106", "atoms_with_no_defect": "Ga36 Zn36 O90", "side_Å": 12.64, "film's_density_g/cm³": 5.17}, "charge": "+1", "hydrogen_is": "a hydroxyl", "atoms_within_4_Å_of_the_defect_or_described_below,_by_their_numbers_in_this_cell,_xyz_in_Å": "H 162: 0.00 0.00 0.00; O 123: -0.09 -0.04 0.98; O 95: 0.33 0.36 -1.83; Zn 69: 0.97 -1.58 -1.64; Ga 0: -1.74 -1.05 1.43; Zn 50: -0.91 2.06 1.10; Zn 38: 1.66 -0.68 1.88; O 73: 2.30 -1.43 -0.08; O 156: -2.22 1.55 -0.26; Ga 6: 1.40 1.87 -1.58; O 104: 0.89 2.76 0.07; O 121: -0.87 -2.73 1.18; O 97: -1.94 0.71 2.54; O 126: -3.05 -1.26 0.23; Ga 23: -1.09 0.32 -3.17; O 93: -1.76 -1.39 -2.81; O 150: 0.06 -3.27 -1.67; Zn 58: -3.69 0.27 -0.68; Zn 57: 3.49 -0.54 -1.44; O 106: 2.39 0.77 2.89; O 91: 3.18 1.41 -1.70; O 129: 0.23 -1.22 3.71", "about_this_form": ["The film doesn't go back once this defect is undone, so its changes include a lasting rearrangement."], "O": "atom 123", "is": "a hydroxyl's O", "neighbours_(and_how_many_O_each_metal_has)": "Ga at 1.98 Å (5 O), Zn at 2.08 Å (5 O), Zn at 2.25 Å (5 O); H at 0.983 Å", "from_the_defect_Å": 0.98, "in_the_perfect_film": "Ga at 1.88 Å (5 O), Zn at 1.91 Å (4 O), Zn at 1.98 Å (5 O), Zn at 2.34 Å (5 O)", "moved_from_there_Å": 0.64, "initial-state_shift_in_r²SCAN_eV": 0.97, "of_which_the_change_from_the_perfect_film_eV": 1.16, "absorption_in_the_perfect_film": {"cross-section_in_Mb_at_every_0.5_eV_from_528_eV": {"r²SCAN, whole hole": "0.00 0.00 0.00 0.00 0.00 0.00 0.02 0.06 0.15 0.31 0.57 0.87 1.07 1.13 0.99 0.83 0.70 0.66 0.73 0.83 0.86 0.78 0.71 0.67 0.61 0.56 0.53 0.51 0.46 0.41 0.38 0.37 0.35 0.33 0.31 0.30 0.33 0.41 0.46 0.45 0.43", "r²SCAN, half a hole": "0.00 0.00 0.00 0.00 0.00 0.01 0.04 0.10 0.19 0.34 0.52 0.70 0.92 1.08 1.07 0.92 0.76 0.72 0.85 1.04 1.08 0.99 0.90 0.82 0.74 0.70 0.73 0.68 0.59 0.54 0.51 0.48 0.43 0.38 0.34 0.35 0.42 0.49 0.51 0.51 0.51", "LAK, whole hole": "0.00 0.00 0.00 0.00 0.00 0.00 0.02 0.08 0.18 0.35 0.63 0.89 1.05 1.04 0.90 0.78 0.68 0.67 0.75 0.83 0.84 0.74 0.66 0.60 0.56 0.53 0.51 0.48 0.43 0.39 0.37 0.37 0.36 0.33 0.31 0.30 0.33 0.41 0.46 0.44 0.43"}, "peaks_in_eV_(and_Mb)": {"r²SCAN, whole hole": "534.3 (1.14), 537.9 (0.86), 547.1 (0.47)", "r²SCAN, half a hole": "534.7 (1.10), 537.8 (1.09), 541.0 (0.73)", "LAK, whole hole": "534.2 (1.07), 537.7 (0.85)"}, "edge_eV": {"r²SCAN, whole hole": 532.34, "r²SCAN, half a hole": 532.23, "LAK, whole hole": 532.23}, "mean_energy_eV": {"r²SCAN, whole hole": 538.78, "r²SCAN, half a hole": 539.08, "LAK, whole hole": 538.73}}, "absorption_with_the_defect": {"cross-section_in_Mb_at_every_0.5_eV_from_528_eV": {"r²SCAN, whole hole": "0.00 0.00 0.00 0.00 0.00 0.00 0.00 0.00 0.00 0.01 0.04 0.14 0.36 0.70 1.07 1.22 1.17 1.05 0.91 0.81 0.89 1.00 0.98 0.88 0.81 0.79 0.77 0.73 0.69 0.68 0.67 0.56 0.41 0.32 0.28 0.28 0.32 0.34 0.34 0.36 0.38", "r²SCAN, half a hole": "0.00 0.00 0.00 0.00 0.00 0.00 0.00 0.00 0.00 0.02 0.07 0.17 0.32 0.53 0.77 1.03 1.07 0.90 0.74 0.64 0.66 0.82 0.97 1.07 1.15 1.20 1.15 1.02 0.95 1.01 1.00 0.81 0.58 0.44 0.38 0.39 0.40 0.39 0.40 0.43 0.46", "LAK, whole hole": "0.00 0.00 0.00 0.00 0.00 0.00 0.00 0.00 0.00 0.01 0.04 0.13 0.34 0.69 1.09 1.26 1.18 1.04 0.89 0.82 0.89 0.96 0.94 0.87 0.78 0.74 0.73 0.69 0.67 0.66 0.66 0.58 0.43 0.33 0.29 0.28 0.31 0.33 0.33 0.35 0.36"}, "peaks_in_eV_(and_Mb)": {"r²SCAN, whole hole": "535.5 (1.22), 538.7 (1.01)", "r²SCAN, half a hole": "535.8 (1.09), 540.5 (1.20), 542.7 (1.03)", "LAK, whole hole": "535.5 (1.26), 538.6 (0.97)"}, "edge_eV": {"r²SCAN, whole hole": 533.78, "r²SCAN, half a hole": 533.8, "LAK, whole hole": 533.81}, "mean_energy_eV": {"r²SCAN, whole hole": 539.51, "r²SCAN, half a hole": 540.2, "LAK, whole hole": 539.48}}, "change_from_the_perfect_film_eV": {"edge": {"r²SCAN, whole hole": 1.45, "r²SCAN, half a hole": 1.57, "LAK, whole hole": 1.58}, "mean energy": {"r²SCAN, whole hole": 0.73, "r²SCAN, half a hole": 1.12, "LAK, whole hole": 0.75}}, "run_times": ["r²SCAN ground state, with core levels and field gradients, in VASP, 2 runs (162 to 163 atoms): 352 to 432 s each on 16 vCPUs (AMD EPYC).", "r²SCAN single point with a core hole, and its absorption at that density, in VASP, 2 runs (162 to 163 atoms): 1,779 to 2,105 s each on 16 vCPUs (AMD EPYC, Intel Xeon).", "r²SCAN single point with half a core hole, and its absorption at that density, in VASP, 2 runs (162 to 163 atoms): 1,654 to 2,014 s each on 16 vCPUs (AMD EPYC).", "LAK single point with a core hole, and its absorption at that density, in VASP, 2 runs (162 to 163 atoms): 1,825 to 1,838 s each on 16 vCPUs (AMD EPYC).", "LAK ground state, with core levels and field gradients, in VASP, 2 runs (162 to 163 atoms): 723 to 805 s each on 16 vCPUs (AMD EPYC, Intel Xeon)."]}